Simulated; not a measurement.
{"formula": "Sr4Si23", "space_group": "Pm-3n", "property": "Bader charges", "method": {"name": "r²SCAN, with Bader's analysis of the density", "program": "our DFT code", "known_error": "In our tests on over 100 crystals, our DFT code's and VASP's mean charges of an element differed by 0.01 e in the median, and by about 0.3 e at most, in perchlorates, where our DFT code's match a calculation with all the electrons."}, "notes": ["Sites are numbered by element in the order of the structure's list, and are given only where an element's atoms differ by 0.05 e or more.", "A Bader charge is not an oxidation state: in a salt it's usually smaller, and in an alloy it also counts how the atoms share the space.", "Our own script averages the atoms' charges, and gives any maximum of the density on a bond between two like atoms of a non-metal or metalloid to those atoms.", "Electrons between the atoms, as in an electride, count as an atom's unless the density has a maximum there."], "values": {"mean_charges_e": {"Sr": 1.41, "Si": -0.24}, "charges_of_unlike_sites_e": {"Sr1": 1.36, "Sr2": 1.42, "Si1": -0.18, "Si2": -0.16, "Si3": -0.31}, "mean_basin_volumes_Å3": {"Sr": 19.9, "Si": 20.0}}, "structure": {"cell": {"a": 10.256}, "sites": [["Sr", "2a", 0, 0, 0], ["Sr", "6c", 0.25, 0, 0.5], ["Si", "6d", 0.25, 0.5, 0], ["Si", "16i", 0.1848, 0.1848, 0.1848], ["Si", "24k", 0, 0.1191, 0.3066]], "relaxed_in": "r²SCAN", "starting_structure": "a calculated one from the Alexandria database"}, "ground_state": {"method": "r²SCAN", "program": "our DFT code", "energy_above_hull_meV_per_atom": 87, "magnetic_order": "none"}, "run_times": {"this_property": ["Our DFT code, r²SCAN single point with Bader charges (54 atoms, 5×5×5 k-mesh): 47 s on 16 vCPUs (Intel Xeon)."]}}